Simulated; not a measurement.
{"formula": "CaNb2Rh3", "space_group": "P4/mmm", "property": "orbital make-up of the electronic states", "method": {"name": "r²SCAN, with Löwdin's projections of the states", "program": "our DFT code", "known_error": "In our tests on 61 crystals, our DFT code and VASP agreed within 0.05 eV on a centre and 1 point on a share nine times in ten, but another choice of orbitals often changes a share by 10 to 60% of itself, and typically moves a centre by 0.1 eV, or by 0.3 for an early metal's d and 0.7 for a metal's p."}, "notes": ["Our DFT code projects the states on free atoms' orbitals, made orthogonal by Löwdin's method, and our own script averages over energy, so counts and shares are approximate.", "A shell's centre is the mean energy of the middle 80% of its filled states, over all its element's atoms, and its marks are the means around their 10% and 90% points. Its count includes its share of the bonds, so a formally empty shell has one too.", "Energies are from the Fermi level, and states are counted down to −12 eV, or −17 for Nb 4d. A shell may have gaps between its marks, so its centre is a mean and needn't be a level. Weight in a distant band can pull a mark far out, and the centre too.", "Densities of states are of both spins, and are converged to about 5%, except beside narrow peaks and in dips. Those at the Fermi level are averaged over about 0.1 eV, so beside a steep edge they take in its tail.", "The rest of the states lies in shells that aren't named, such as most elements' outer s, or in no orbital, as between the atoms. Most metals' empty p shells aren't projected on, so their neighbours' counts and shares take in part of that weight.", "The empty d shell of Ca is projected on for the shares, and not for the counts.", "The d shell of Ca is wide enough to take in part of the neighbours' states, so its weight at the Fermi level can be too high."], "values": {"filled_shells": {"Nb 4d": {"electrons_per_atom": 4.1, "centre_eV": -3.25, "lower_mark_eV": -5.1, "upper_mark_eV": -0.4}, "Rh 4d": {"electrons_per_atom": 8.3, "centre_eV": -3.12, "lower_mark_eV": -4.7, "upper_mark_eV": -1.3}}, "states_at_the_fermi_level_per_eV_per_atom": 1.09, "mean_states_per_eV_per_atom_in_ranges_from_the_fermi_level": {"−1.5 to 0 eV": 0.62, "−0.3 to 0 eV": 0.92, "0 to 0.3 eV": 1.18, "0 to 1.5 eV": 1.0}, "shares_at_the_fermi_level_percent": {"Nb 4d": 53, "Rh 4d": 33, "Ca 3d": 5, "the rest": 9}, "states_at_the_fermi_level_per_eV_per_atom_of_its_element": {"Ca 3d": 0.31, "Nb 4d": 1.74, "Rh 4d": 0.73}}, "structure": {"cell": {"a": 3.139, "c": 10.701}, "sites": [["Ca", "1a", 0, 0, 0], ["Nb", "2g", 0, 0, 0.3427], ["Rh", "1d", 0.5, 0.5, 0.5], ["Rh", "2h", 0.5, 0.5, 0.2093]], "relaxed_in": "r²SCAN", "starting_structure": "a calculated one from the Alexandria database"}, "ground_state": {"method": "r²SCAN", "program": "our DFT code", "energy_above_hull_meV_per_atom": 69, "magnetic_order": "none"}, "notes_on_the_results": {"notes": ["Within 1.5 eV of the Fermi level the density of states, per eV and atom and averaged over about 0.1 eV, is highest (1.27) at +0.10 eV. Within 1.5 eV of the Fermi level it is lowest (0.42) at −1.05 eV."]}, "run_times": {"this_property": ["Our DFT code, r²SCAN single point with density of states, 2 runs (6 atoms, 484 k-points, 2,646-point k-mesh for the density of states): 27 to 28 s each on 4 vCPUs (AMD EPYC).", "Of these, the runs added for the analysis of the shells (methods run: r²SCAN) used 1.9 vCPU-minutes.", "Of these, the runs added for the analysis of the Fermi level (methods run: r²SCAN) used 1.8 vCPU-minutes.", "A calculation may also rest on runs that weren't added for it."]}}